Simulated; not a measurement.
{"material": "amorphous BLaO₃ on 4H-SiC", "family": "amorphous insulators on GaN and silicon carbide", "design": {"channel": "4H-SiC", "host": "La", "guest": "B", "share": 0.5, "nitrogen": 0}, "what": "one periodic stack of amorphous BLaO₃ and 4H-SiC(0001), with two interfaces", "formula": "La20B20C120H24O72Si120", "method": "Quenched from the melt with the learned potential PET-MAD, and partly relaxed in r²SCAN with the channel's inner planes held. The barriers use this stack's line-up, HSE06 edges for the channel, and dielectric-dependent PBE0 edges for the vibrating glass. The channel is two mirrored halves, whose backs are capped with hydrogen and face each other across a gap.", "check_against_measurements": {"summary": "Barriers for holes were compared with 18 photoemission values from three groups, mostly of simple oxides on GaN. A change of insulator within one group's values was 0.63 eV off, against 1.03 eV for predicting no change, but among the metal oxides alone it was hardly better than predicting no change. Barriers for electrons failed the same check (1.6 eV off, no better than no change), and oxynitrides, the interface's own dipole and the other properties are unchecked.", "properties": {"barrier for holes": {"bar": "missed, with an error in a change of 0.63 eV, where 0.5 was allowed and predicting no change gives 1.03", "least_change_taken_as_resolved": "0.65 eV"}}, "failed": {"barrier for electrons": "an error in a change of 1.63 eV, against a bar of 0.50 and 1.60 for predicting no change"}}, "known_limit": "Against 12 measured cases on GaN and SiC, ten of this method's conduction edges were within about 0.8 eV, as often high as low. MgO's was about 3 eV too low, and that of an oxide of Al and Ti 1.5 eV too high. So a change in the barrier for electrons between insulators was no better than predicting none.", "caveats": ["By our own rule, a cell is partly crystallised if its cations' strongest Bragg peak is over half a perfect crystal's. Glassy ones have 0.15 to 0.4 of it, and some lie between.", "The hybrid's gaps of these glasses can miss those of real films by about 2 eV either way. Silica's is 9.9 eV against a measured 8.9 (Afanas'ev and Stesmans, 2000), and MgO's barriers on GaN are 2.3 eV for holes and 0.1 for electrons, against a measured 1.2 and 2.8 (Supardan and colleagues, 2019)."], "quench_ps": 13.8, "partly_crystallised": false, "strongest_bragg_peak_of_the_cations": 0.223, "barriers_ev": {"electrons": 1.705, "holes": 1.93}, "r2scan_gap_at_one_k_point_ev": 3.109, "largest_force_left_ev_angstrom": 0.221, "structure_from_learned_potential": {"lattice_angstrom": [[9.228, 5.328, 0.0], [-9.228, 5.328, 0.0], [0.0, 0.0, 45.28]], "sites_fractional": [["Si", 0.9998, 0.5005, 0.6038], ["Si", 0.1711, 0.8404, 0.6047], ["Si", 0.9917, 0.0031, 0.6071], ["Si", 0.1664, 0.3369, 0.6069], ["Si", 0.3354, 0.6676, 0.6082], ["Si", 0.3312, 0.1642, 0.6051], ["Si", 0.5045, 0.5034, 0.6062], ["Si", 0.6678, 0.8373, 0.6046], ["Si", 0.495, 0.003, 0.604], ["Si", 0.6645, 0.3402, 0.6059], ["Si", 0.8308, 0.6654, 0.6051], ["Si", 0.8335, 0.1791, 0.603], ["C", 0.1679, 0.6696, 0.5928], ["C", 0.3319, 0.0016, 0.589], ["C", 0.1629, 0.1662, 0.5933], ["C", 0.3362, 0.5023, 0.5929], ["C", 0.4996, 0.8356, 0.5925], ["C", 0.4974, 0.3345, 0.5918], ["C", 0.6679, 0.6707, 0.5911], ["C", 0.8313, 0.0069, 0.5915], ["C", 0.6629, 0.1716, 0.5916], ["C", 0.8329, 0.5014, 0.5909], ["C", 0.9982, 0.8364, 0.5936], ["C", 0.0028, 0.3376, 0.5899], ["Si", 0.1674, 0.6671, 0.5502], ["Si", 0.3331, 0.0002, 0.5486], ["Si", 0.1656, 0.1664, 0.5505], ["Si", 0.334, 0.5004, 0.5506], ["Si", 0.4994, 0.833, 0.5501], ["Si", 0.4993, 0.3334, 0.5499], ["Si", 0.6665, 0.6671, 0.5495], ["Si", 0.8334, 0.0014, 0.5495], ["Si", 0.6656, 0.1679, 0.5495], ["Si", 0.8329, 0.4999, 0.5494], ["Si", 0.9996, 0.8341, 0.5503], ["Si", 0.001, 0.3341, 0.549], ["C", 0.1667, 0.5, 0.5358], ["C", 0.3333, 0.8333, 0.5358], ["C", 0.1667, 1.0, 0.5358], ["C", 0.3333, 0.3333, 0.5358], ["C", 0.5, 0.6667, 0.5358], ["C", 0.5, 0.1667, 0.5358], ["C", 0.6667, 0.5, 0.5358], ["C", 0.8333, 0.8333, 0.5358], ["C", 0.6667, 1.0, 0.5358], ["C", 0.8333, 0.3333, 0.5358], ["C", 0.0, 0.6667, 0.5358], ["C", 0.0, 0.1667, 0.5358], ["Si", 0.1667, 0.5, 0.494], ["Si", 0.3333, 0.8333, 0.494], ["Si", 0.1667, 1.0, 0.494], ["Si", 0.3333, 0.3333, 0.494], ["Si", 0.5, 0.6667, 0.494], ["Si", 0.5, 0.1667, 0.494], ["Si", 0.6667, 0.5, 0.494], ["Si", 0.8333, 0.8333, 0.494], ["Si", 0.6667, 1.0, 0.494], ["Si", 0.8333, 0.3333, 0.494], ["Si", 0.0, 0.6667, 0.494], ["Si", 0.0, 0.1667, 0.494], ["C", 0.1667, 0.6667, 0.4801], ["C", 0.3333, 0.0, 0.4801], ["C", 0.1667, 0.1667, 0.4801], ["C", 0.3333, 0.5, 0.4801], ["C", 0.5, 0.8333, 0.4801], ["C", 0.5, 0.3333, 0.4801], ["C", 0.6667, 0.6667, 0.4801], ["C", 0.8333, 0.0, 0.4801], ["C", 0.6667, 0.1667, 0.4801], ["C", 0.8333, 0.5, 0.4801], ["C", 0.0, 0.8333, 0.4801], ["C", 0.0, 0.3333, 0.4801], ["Si", 0.1667, 0.6667, 0.4384], ["Si", 0.3333, 0.0, 0.4384], ["Si", 0.1667, 0.1667, 0.4384], ["Si", 0.3333, 0.5, 0.4384], ["Si", 0.5, 0.8333, 0.4384], ["Si", 0.5, 0.3333, 0.4384], ["Si", 0.6667, 0.6667, 0.4384], ["Si", 0.8333, 0.0, 0.4384], ["Si", 0.6667, 0.1667, 0.4384], ["Si", 0.8333, 0.5, 0.4384], ["Si", 0.0, 0.8333, 0.4384], ["Si", 0.0, 0.3333, 0.4384], ["C", 1.0, 0.5, 0.4246], ["C", 0.1667, 0.8333, 0.4246], ["C", 0.0, 0.0, 0.4246], ["C", 0.1667, 0.3333, 0.4246], ["C", 0.3333, 0.6667, 0.4246], ["C", 0.3333, 0.1667, 0.4246], ["C", 0.5, 0.5, 0.4246], ["C", 0.6667, 0.8333, 0.4246], ["C", 0.5, 1.0, 0.4246], ["C", 0.6667, 0.3333, 0.4246], ["C", 0.8333, 0.6667, 0.4246], ["C", 0.8333, 0.1667, 0.4246], ["Si", 1.0, 0.5, 0.3828], ["Si", 0.1667, 0.8333, 0.3828], ["Si", 0.0, 0.0, 0.3828], ["Si", 0.1667, 0.3333, 0.3828], ["Si", 0.3333, 0.6667, 0.3828], ["Si", 0.3333, 0.1667, 0.3828], ["Si", 0.5, 0.5, 0.3828], ["Si", 0.6667, 0.8333, 0.3828], ["Si", 0.5, 1.0, 0.3828], ["Si", 0.6667, 0.3333, 0.3828], ["Si", 0.8333, 0.6667, 0.3828], ["Si", 0.8333, 0.1667, 0.3828], ["C", 0.1667, 0.6667, 0.3689], ["C", 0.3333, 0.0, 0.3689], ["C", 0.1667, 0.1667, 0.3689], ["C", 0.3333, 0.5, 0.3689], ["C", 0.5, 0.8333, 0.3689], ["C", 0.5, 0.3333, 0.3689], ["C", 0.6667, 0.6667, 0.3689], ["C", 0.8333, 0.0, 0.3689], ["C", 0.6667, 0.1667, 0.3689], ["C", 0.8333, 0.5, 0.3689], ["C", 0.0, 0.8333, 0.3689], ["C", 0.0, 0.3333, 0.3689], ["H", 0.1667, 0.6667, 0.3452], ["H", 0.3333, 0.0, 0.3452], ["H", 0.1667, 0.1667, 0.3452], ["H", 0.3333, 0.5, 0.3452], ["H", 0.5, 0.8333, 0.3452], ["H", 0.5, 0.3333, 0.3452], ["H", 0.6667, 0.6667, 0.3452], ["H", 0.8333, 0.0, 0.3452], ["H", 0.6667, 0.1667, 0.3452], ["H", 0.8333, 0.5, 0.3452], ["H", 0.0, 0.8333, 0.3452], ["H", 0.0, 0.3333, 0.3452], ["Si", 0.0063, 0.5007, 0.0019], ["Si", 0.1595, 0.8286, 0.0], ["Si", 0.9926, 0.9959, 0.0005], ["Si", 0.1697, 0.3333, 0.0016], ["Si", 0.3285, 0.6648, 0.0012], ["Si", 0.3322, 0.1625, 0.9964], ["Si", 0.4955, 0.4978, 0.0009], ["Si", 0.6682, 0.8344, 0.0011], ["Si", 0.4977, 0.9995, 0.9992], ["Si", 0.668, 0.3334, 0.9967], ["Si", 0.8299, 0.6663, 0.0005], ["Si", 0.8369, 0.1684, 0.9999], ["C", 0.1666, 0.6678, 0.0154], ["C", 0.3299, 0.9976, 0.0128], ["C", 0.1652, 0.1629, 0.0123], ["C", 0.3323, 0.5002, 0.015], ["C", 0.4986, 0.8317, 0.0127], ["C", 0.4991, 0.331, 0.0119], ["C", 0.6622, 0.6644, 0.014], ["C", 0.8316, 0.0004, 0.015], ["C", 0.6671, 0.1671, 0.0126], ["C", 0.8349, 0.4988, 0.0126], ["C", 0.9963, 0.8327, 0.0142], ["C", 0.0029, 0.3331, 0.0143], ["Si", 0.1667, 0.6673, 0.0564], ["Si", 0.3328, 0.0001, 0.0549], ["Si", 0.1667, 0.1655, 0.0551], ["Si", 0.3332, 0.5002, 0.0563], ["Si", 0.4998, 0.8333, 0.0554], ["Si", 0.5, 0.3322, 0.0547], ["Si", 0.6657, 0.6661, 0.0558], ["Si", 0.833, 0.0002, 0.0562], ["Si", 0.6665, 0.1671, 0.0549], ["Si", 0.8332, 0.4993, 0.0551], ["Si", 0.9996, 0.8335, 0.0558], ["Si", 0.0004, 0.3331, 0.0561], ["C", 0.1667, 0.5, 0.0694], ["C", 0.3333, 0.8333, 0.0694], ["C", 0.1667, 1.0, 0.0694], ["C", 0.3333, 0.3333, 0.0694], ["C", 0.5, 0.6667, 0.0694], ["C", 0.5, 0.1667, 0.0694], ["C", 0.6667, 0.5, 0.0694], ["C", 0.8333, 0.8333, 0.0694], ["C", 0.6667, 1.0, 0.0694], ["C", 0.8333, 0.3333, 0.0694], ["C", 0.0, 0.6667, 0.0694], ["C", 0.0, 0.1667, 0.0694], ["Si", 0.1667, 0.5, 0.1112], ["Si", 0.3333, 0.8333, 0.1112], ["Si", 0.1667, 1.0, 0.1112], ["Si", 0.3333, 0.3333, 0.1112], ["Si", 0.5, 0.6667, 0.1112], ["Si", 0.5, 0.1667, 0.1112], ["Si", 0.6667, 0.5, 0.1112], ["Si", 0.8333, 0.8333, 0.1112], ["Si", 0.6667, 1.0, 0.1112], ["Si", 0.8333, 0.3333, 0.1112], ["Si", 0.0, 0.6667, 0.1112], ["Si", 0.0, 0.1667, 0.1112], ["C", 0.1667, 0.6667, 0.1251], ["C", 0.3333, 0.0, 0.1251], ["C", 0.1667, 0.1667, 0.1251], ["C", 0.3333, 0.5, 0.1251], ["C", 0.5, 0.8333, 0.1251], ["C", 0.5, 0.3333, 0.1251], ["C", 0.6667, 0.6667, 0.1251], ["C", 0.8333, 0.0, 0.1251], ["C", 0.6667, 0.1667, 0.1251], ["C", 0.8333, 0.5, 0.1251], ["C", 0.0, 0.8333, 0.1251], ["C", 0.0, 0.3333, 0.1251], ["Si", 0.1667, 0.6667, 0.1668], ["Si", 0.3333, 0.0, 0.1668], ["Si", 0.1667, 0.1667, 0.1668], ["Si", 0.3333, 0.5, 0.1668], ["Si", 0.5, 0.8333, 0.1668], ["Si", 0.5, 0.3333, 0.1668], ["Si", 0.6667, 0.6667, 0.1668], ["Si", 0.8333, 0.0, 0.1668], ["Si", 0.6667, 0.1667, 0.1668], ["Si", 0.8333, 0.5, 0.1668], ["Si", 0.0, 0.8333, 0.1668], ["Si", 0.0, 0.3333, 0.1668], ["C", 1.0, 0.5, 0.1806], ["C", 0.1667, 0.8333, 0.1806], ["C", 0.0, 0.0, 0.1806], ["C", 0.1667, 0.3333, 0.1806], ["C", 0.3333, 0.6667, 0.1806], ["C", 0.3333, 0.1667, 0.1806], ["C", 0.5, 0.5, 0.1806], ["C", 0.6667, 0.8333, 0.1806], ["C", 0.5, 1.0, 0.1806], ["C", 0.6667, 0.3333, 0.1806], ["C", 0.8333, 0.6667, 0.1806], ["C", 0.8333, 0.1667, 0.1806], ["Si", 1.0, 0.5, 0.2224], ["Si", 0.1667, 0.8333, 0.2224], ["Si", 0.0, 0.0, 0.2224], ["Si", 0.1667, 0.3333, 0.2224], ["Si", 0.3333, 0.6667, 0.2224], ["Si", 0.3333, 0.1667, 0.2224], ["Si", 0.5, 0.5, 0.2224], ["Si", 0.6667, 0.8333, 0.2224], ["Si", 0.5, 1.0, 0.2224], ["Si", 0.6667, 0.3333, 0.2224], ["Si", 0.8333, 0.6667, 0.2224], ["Si", 0.8333, 0.1667, 0.2224], ["C", 0.1667, 0.6667, 0.2364], ["C", 0.3333, 0.0, 0.2364], ["C", 0.1667, 0.1667, 0.2364], ["C", 0.3333, 0.5, 0.2364], ["C", 0.5, 0.8333, 0.2364], ["C", 0.5, 0.3333, 0.2364], ["C", 0.6667, 0.6667, 0.2364], ["C", 0.8333, 0.0, 0.2364], ["C", 0.6667, 0.1667, 0.2364], ["C", 0.8333, 0.5, 0.2364], ["C", 0.0, 0.8333, 0.2364], ["C", 0.0, 0.3333, 0.2364], ["H", 0.1667, 0.6667, 0.26], ["H", 0.3333, 0.0, 0.26], ["H", 0.1667, 0.1667, 0.26], ["H", 0.3333, 0.5, 0.26], ["H", 0.5, 0.8333, 0.26], ["H", 0.5, 0.3333, 0.26], ["H", 0.6667, 0.6667, 0.26], ["H", 0.8333, 0.0, 0.26], ["H", 0.6667, 0.1667, 0.26], ["H", 0.8333, 0.5, 0.26], ["H", 0.0, 0.8333, 0.26], ["H", 0.0, 0.3333, 0.26], ["La", 0.0747, 0.1833, 0.9181], ["La", 0.9655, 0.3804, 0.8], ["O", 0.6693, 0.3704, 0.6425], ["O", 0.8127, 0.6402, 0.6415], ["La", 0.6834, 0.1238, 0.929], ["O", 0.1474, 0.369, 0.7425], ["O", 0.7552, 0.184, 0.7324], ["O", 0.6962, 0.1722, 0.8289], ["B", 0.825, 0.9322, 0.9501], ["La", 0.0015, 0.7889, 0.683], ["La", 0.3009, 0.945, 0.9278], ["O", 0.1529, 0.8277, 0.7863], ["La", 0.2585, 0.0925, 0.779], ["B", 0.6126, 0.7704, 0.7634], ["B", 0.7514, 0.498, 0.7072], ["O", 0.961, 0.9856, 0.9637], ["O", 0.6404, 0.659, 0.7604], ["O", 0.3283, 0.3977, 0.9207], ["La", 0.6398, 0.1384, 0.6839], ["O", 0.048, 0.0288, 0.814], ["O", 0.3394, 0.0038, 0.6824], ["O", 0.6919, 0.8505, 0.9644], ["O", 0.79, 0.3652, 0.9024], ["O", 0.4858, 0.138, 0.8975], ["B", 0.6537, 0.2709, 0.8231], ["O", 0.6754, 0.3376, 0.9604], ["O", 0.9329, 0.864, 0.8698], ["O", 0.3392, 0.6101, 0.7307], ["O", 0.16, 0.5937, 0.9206], ["O", 0.4936, 0.9977, 0.9634], ["O", 0.8184, 0.6707, 0.9653], ["O", 0.6454, 0.872, 0.8551], ["B", 0.1579, 0.7616, 0.8119], ["O", 0.9906, 0.4793, 0.6404], ["O", 0.5351, 0.7829, 0.7868], ["O", 0.7832, 0.0144, 0.6801], ["O", 0.833, 0.2139, 0.6389], ["O", 0.4664, 0.4887, 0.964], ["O", 0.0391, 0.5082, 0.9654], ["B", 0.9646, 0.0218, 0.7905], ["O", 0.4655, 0.8885, 0.7004], ["La", 0.5192, 0.6298, 0.8239], ["B", 0.2174, 0.3009, 0.7262], ["B", 0.8683, 0.3282, 0.8834], ["O", 0.8696, 0.6076, 0.7197], ["O", 0.9066, 0.1125, 0.7901], ["O", 0.8517, 0.8452, 0.7043], ["La", 0.4999, 0.9869, 0.8557], ["O", 0.4712, 0.011, 0.6399], ["O", 0.3417, 0.665, 0.6438], ["La", 0.9151, 0.6009, 0.9313], ["La", 0.5376, 0.3585, 0.9157], ["O", 0.1244, 0.0011, 0.9047], ["O", 0.4122, 0.0524, 0.7591], ["B", 0.1722, 0.5847, 0.9498], ["O", 0.9426, 0.4195, 0.8608], ["O", 0.744, 0.4084, 0.8155], ["O", 0.4983, 0.2193, 0.8271], ["B", 0.2152, 0.3214, 0.8429], ["La", 0.86, 0.667, 0.7738], ["B", 0.3336, 0.009, 0.6508], ["La", 0.1872, 0.602, 0.8664], ["O", 0.5438, 0.4186, 0.8589], ["O", 0.1979, 0.8708, 0.6407], ["O", 0.1876, 0.4183, 0.8289], ["O", 0.7545, 0.6864, 0.8188], ["O", 0.6773, 0.5239, 0.6847], ["O", 0.5448, 0.513, 0.6418], ["La", 0.578, 0.7376, 0.9032], ["O", 0.2945, 0.3656, 0.7025], ["O", 0.3298, 0.3027, 0.8293], ["O", 0.1382, 0.8053, 0.9645], ["O", 0.6458, 0.8693, 0.7408], ["O", 0.6883, 0.852, 0.6415], ["O", 0.1544, 0.3409, 0.642], ["B", 0.4578, 0.3139, 0.8401], ["O", 0.8571, 0.1744, 0.9643], ["O", 0.1416, 0.2407, 0.8665], ["O", 0.9495, 0.9923, 0.644], ["B", 0.7708, 0.3163, 0.738], ["O", 0.1973, 0.3479, 0.9646], ["La", 0.37, 0.8282, 0.7562], ["O", 0.7149, 0.5957, 0.9039], ["B", 0.6696, 0.5047, 0.6527], ["O", 0.1818, 0.5675, 0.772], ["O", 0.0356, 0.6355, 0.8209], ["O", 0.8183, 0.9629, 0.9214], ["B", 0.3348, 0.8794, 0.6947], ["O", 0.9448, 0.9286, 0.7675], ["B", 0.9226, 0.3433, 0.6545], ["La", 0.2015, 0.5008, 0.6806], ["O", 0.6967, 0.3556, 0.7162], ["O", 0.3296, 0.1586, 0.9603], ["B", 0.0427, 0.8806, 0.8874], ["O", 0.1714, 0.1645, 0.7372], ["O", 0.4828, 0.8897, 0.9034], ["O", 0.072, 0.7657, 0.8899], ["O", 0.8413, 0.4071, 0.7604], ["B", 0.2267, 0.5187, 0.7488], ["La", 0.8836, 0.0375, 0.8478], ["B", 0.3321, 0.4147, 0.9501], ["O", 0.3043, 0.6484, 0.9644], ["B", 0.8135, 0.9612, 0.6557], ["O", 0.4044, 0.6181, 0.8681], ["La", 0.6033, 0.73, 0.6984], ["La", 0.8239, 0.5933, 0.8557], ["O", 0.8712, 0.2016, 0.8891], ["La", 0.8992, 0.0655, 0.7306], ["O", 0.2826, 0.8126, 0.8293], ["O", 0.3309, 0.1348, 0.6405], ["O", 0.9312, 0.3384, 0.6835], ["O", 0.2057, 0.7684, 0.7042]]}, "structure_after_r2scan": {"lattice_angstrom": [[9.228, 5.328, 0.0], [-9.228, 5.328, 0.0], [0.0, 0.0, 45.28]], "sites_fractional": [["Si", 0.0003, 0.4997, 0.6035], ["Si", 0.1718, 0.8387, 0.6044], ["Si", 0.9933, 0.0016, 0.6069], ["Si", 0.1661, 0.335, 0.6067], ["Si", 0.3361, 0.6659, 0.6083], ["Si", 0.3319, 0.1629, 0.6055], ["Si", 0.505, 0.5019, 0.6066], ["Si", 0.6687, 0.8365, 0.6049], ["Si", 0.496, 0.0015, 0.6039], ["Si", 0.665, 0.3377, 0.6055], ["Si", 0.8312, 0.6635, 0.6053], ["Si", 0.8338, 0.1779, 0.6031], ["C", 0.1687, 0.6684, 0.5926], ["C", 0.3328, 0.0009, 0.589], ["C", 0.1641, 0.1652, 0.5933], ["C", 0.3367, 0.5008, 0.593], ["C", 0.5004, 0.8344, 0.5926], ["C", 0.4976, 0.3332, 0.5919], ["C", 0.6682, 0.6696, 0.5915], ["C", 0.8323, 0.0061, 0.5916], ["C", 0.6634, 0.1696, 0.5914], ["C", 0.8332, 0.5003, 0.5907], ["C", 0.9986, 0.8347, 0.5935], ["C", 0.0025, 0.3363, 0.5897], ["Si", 0.1675, 0.6668, 0.5502], ["Si", 0.3332, 0.0002, 0.5487], ["Si", 0.166, 0.1662, 0.5506], ["Si", 0.3343, 0.5, 0.5507], ["Si", 0.4997, 0.8328, 0.5502], ["Si", 0.4991, 0.3331, 0.55], ["Si", 0.6664, 0.6669, 0.5498], ["Si", 0.8334, 0.0014, 0.5496], ["Si", 0.6656, 0.1675, 0.5495], ["Si", 0.833, 0.4997, 0.5494], ["Si", 0.9996, 0.8336, 0.5503], ["Si", 0.0008, 0.3338, 0.549], ["C", 0.1667, 0.5, 0.5358], ["C", 0.3333, 0.8333, 0.5358], ["C", 0.1667, 1.0, 0.5358], ["C", 0.3333, 0.3333, 0.5358], ["C", 0.5, 0.6667, 0.5358], ["C", 0.5, 0.1667, 0.5358], ["C", 0.6667, 0.5, 0.5358], ["C", 0.8333, 0.8333, 0.5358], ["C", 0.6667, 1.0, 0.5358], ["C", 0.8333, 0.3333, 0.5358], ["C", 0.0, 0.6667, 0.5358], ["C", 0.0, 0.1667, 0.5358], ["Si", 0.1667, 0.5, 0.494], ["Si", 0.3333, 0.8333, 0.494], ["Si", 0.1667, 1.0, 0.494], ["Si", 0.3333, 0.3333, 0.494], ["Si", 0.5, 0.6667, 0.494], ["Si", 0.5, 0.1667, 0.494], ["Si", 0.6667, 0.5, 0.494], ["Si", 0.8333, 0.8333, 0.494], ["Si", 0.6667, 1.0, 0.494], ["Si", 0.8333, 0.3333, 0.494], ["Si", 0.0, 0.6667, 0.494], ["Si", 0.0, 0.1667, 0.494], ["C", 0.1667, 0.6667, 0.4801], ["C", 0.3333, 0.0, 0.4801], ["C", 0.1667, 0.1667, 0.4801], ["C", 0.3333, 0.5, 0.4801], ["C", 0.5, 0.8333, 0.4801], ["C", 0.5, 0.3333, 0.4801], ["C", 0.6667, 0.6667, 0.4801], ["C", 0.8333, 0.0, 0.4801], ["C", 0.6667, 0.1667, 0.4801], ["C", 0.8333, 0.5, 0.4801], ["C", 0.0, 0.8333, 0.4801], ["C", 0.0, 0.3333, 0.4801], ["Si", 0.1667, 0.6667, 0.4384], ["Si", 0.3333, 0.0, 0.4384], ["Si", 0.1667, 0.1667, 0.4384], ["Si", 0.3333, 0.5, 0.4384], ["Si", 0.5, 0.8333, 0.4384], ["Si", 0.5, 0.3333, 0.4384], ["Si", 0.6667, 0.6667, 0.4384], ["Si", 0.8333, 0.0, 0.4384], ["Si", 0.6667, 0.1667, 0.4384], ["Si", 0.8333, 0.5, 0.4384], ["Si", 0.0, 0.8333, 0.4384], ["Si", 0.0, 0.3333, 0.4384], ["C", 1.0, 0.5, 0.4246], ["C", 0.1667, 0.8333, 0.4246], ["C", 0.0, 0.0, 0.4246], ["C", 0.1667, 0.3333, 0.4246], ["C", 0.3333, 0.6667, 0.4246], ["C", 0.3333, 0.1667, 0.4246], ["C", 0.5, 0.5, 0.4246], ["C", 0.6667, 0.8333, 0.4246], ["C", 0.5, 1.0, 0.4246], ["C", 0.6667, 0.3333, 0.4246], ["C", 0.8333, 0.6667, 0.4246], ["C", 0.8333, 0.1667, 0.4246], ["Si", 1.0, 0.5, 0.3828], ["Si", 0.1667, 0.8333, 0.3828], ["Si", 0.0, 0.0, 0.3828], ["Si", 0.1667, 0.3333, 0.3828], ["Si", 0.3333, 0.6667, 0.3828], ["Si", 0.3333, 0.1667, 0.3828], ["Si", 0.5, 0.5, 0.3828], ["Si", 0.6667, 0.8333, 0.3828], ["Si", 0.5, 1.0, 0.3828], ["Si", 0.6667, 0.3333, 0.3828], ["Si", 0.8333, 0.6667, 0.3828], ["Si", 0.8333, 0.1667, 0.3828], ["C", 0.1667, 0.6667, 0.3689], ["C", 0.3333, 0.0, 0.3689], ["C", 0.1667, 0.1667, 0.3689], ["C", 0.3333, 0.5, 0.3689], ["C", 0.5, 0.8333, 0.3689], ["C", 0.5, 0.3333, 0.3689], ["C", 0.6667, 0.6667, 0.3689], ["C", 0.8333, 0.0, 0.3689], ["C", 0.6667, 0.1667, 0.3689], ["C", 0.8333, 0.5, 0.3689], ["C", 0.0, 0.8333, 0.3689], ["C", 0.0, 0.3333, 0.3689], ["H", 0.1667, 0.6667, 0.3452], ["H", 0.3333, 0.0, 0.3452], ["H", 0.1667, 0.1667, 0.3452], ["H", 0.3333, 0.5, 0.3452], ["H", 0.5, 0.8333, 0.3452], ["H", 0.5, 0.3333, 0.3452], ["H", 0.6667, 0.6667, 0.3452], ["H", 0.8333, 0.0, 0.3452], ["H", 0.6667, 0.1667, 0.3452], ["H", 0.8333, 0.5, 0.3452], ["H", 0.0, 0.8333, 0.3452], ["H", 0.0, 0.3333, 0.3452], ["Si", 0.0068, 0.4995, 0.0027], ["Si", 0.161, 0.8276, 0.9997], ["Si", 0.9957, 0.9962, 0.0018], ["Si", 0.1714, 0.3336, 0.0011], ["Si", 0.3299, 0.6648, 0.0015], ["Si", 0.3326, 0.163, 0.9954], ["Si", 0.4974, 0.4985, 0.0004], ["Si", 0.6701, 0.8343, 0.0012], ["Si", 0.5009, 0.9992, 0.9977], ["Si", 0.6697, 0.3329, 0.9961], ["Si", 0.8317, 0.6669, 0.9999], ["Si", 0.8375, 0.1671, 0.0002], ["C", 0.1678, 0.6675, 0.0158], ["C", 0.3325, 0.998, 0.0116], ["C", 0.1673, 0.164, 0.0125], ["C", 0.3339, 0.5003, 0.0149], ["C", 0.5003, 0.8321, 0.0125], ["C", 0.5006, 0.3312, 0.0113], ["C", 0.6639, 0.6644, 0.0139], ["C", 0.833, 1.0, 0.0154], ["C", 0.6676, 0.1667, 0.0123], ["C", 0.8354, 0.4987, 0.0124], ["C", 0.9984, 0.8321, 0.0145], ["C", 0.0039, 0.3317, 0.0146], ["Si", 0.167, 0.6673, 0.0564], ["Si", 0.3333, 0.0002, 0.0543], ["Si", 0.1672, 0.1659, 0.0551], ["Si", 0.3333, 0.5001, 0.0561], ["Si", 0.4999, 0.8333, 0.0552], ["Si", 0.5001, 0.3321, 0.0543], ["Si", 0.6659, 0.666, 0.0556], ["Si", 0.833, 0.0, 0.0563], ["Si", 0.6664, 0.1669, 0.0546], ["Si", 0.8331, 0.4993, 0.055], ["Si", 0.9999, 0.833, 0.0557], ["Si", 0.0007, 0.3326, 0.056], ["C", 0.1667, 0.5, 0.0694], ["C", 0.3333, 0.8333, 0.0694], ["C", 0.1667, 1.0, 0.0694], ["C", 0.3333, 0.3333, 0.0694], ["C", 0.5, 0.6667, 0.0694], ["C", 0.5, 0.1667, 0.0694], ["C", 0.6667, 0.5, 0.0694], ["C", 0.8333, 0.8333, 0.0694], ["C", 0.6667, 1.0, 0.0694], ["C", 0.8333, 0.3333, 0.0694], ["C", 0.0, 0.6667, 0.0694], ["C", 0.0, 0.1667, 0.0694], ["Si", 0.1667, 0.5, 0.1112], ["Si", 0.3333, 0.8333, 0.1112], ["Si", 0.1667, 1.0, 0.1112], ["Si", 0.3333, 0.3333, 0.1112], ["Si", 0.5, 0.6667, 0.1112], ["Si", 0.5, 0.1667, 0.1112], ["Si", 0.6667, 0.5, 0.1112], ["Si", 0.8333, 0.8333, 0.1112], ["Si", 0.6667, 1.0, 0.1112], ["Si", 0.8333, 0.3333, 0.1112], ["Si", 0.0, 0.6667, 0.1112], ["Si", 0.0, 0.1667, 0.1112], ["C", 0.1667, 0.6667, 0.1251], ["C", 0.3333, 0.0, 0.1251], ["C", 0.1667, 0.1667, 0.1251], ["C", 0.3333, 0.5, 0.1251], ["C", 0.5, 0.8333, 0.1251], ["C", 0.5, 0.3333, 0.1251], ["C", 0.6667, 0.6667, 0.1251], ["C", 0.8333, 0.0, 0.1251], ["C", 0.6667, 0.1667, 0.1251], ["C", 0.8333, 0.5, 0.1251], ["C", 0.0, 0.8333, 0.1251], ["C", 0.0, 0.3333, 0.1251], ["Si", 0.1667, 0.6667, 0.1668], ["Si", 0.3333, 0.0, 0.1668], ["Si", 0.1667, 0.1667, 0.1668], ["Si", 0.3333, 0.5, 0.1668], ["Si", 0.5, 0.8333, 0.1668], ["Si", 0.5, 0.3333, 0.1668], ["Si", 0.6667, 0.6667, 0.1668], ["Si", 0.8333, 0.0, 0.1668], ["Si", 0.6667, 0.1667, 0.1668], ["Si", 0.8333, 0.5, 0.1668], ["Si", 0.0, 0.8333, 0.1668], ["Si", 0.0, 0.3333, 0.1668], ["C", 1.0, 0.5, 0.1806], ["C", 0.1667, 0.8333, 0.1806], ["C", 0.0, 0.0, 0.1806], ["C", 0.1667, 0.3333, 0.1806], ["C", 0.3333, 0.6667, 0.1806], ["C", 0.3333, 0.1667, 0.1806], ["C", 0.5, 0.5, 0.1806], ["C", 0.6667, 0.8333, 0.1806], ["C", 0.5, 1.0, 0.1806], ["C", 0.6667, 0.3333, 0.1806], ["C", 0.8333, 0.6667, 0.1806], ["C", 0.8333, 0.1667, 0.1806], ["Si", 1.0, 0.5, 0.2224], ["Si", 0.1667, 0.8333, 0.2224], ["Si", 0.0, 0.0, 0.2224], ["Si", 0.1667, 0.3333, 0.2224], ["Si", 0.3333, 0.6667, 0.2224], ["Si", 0.3333, 0.1667, 0.2224], ["Si", 0.5, 0.5, 0.2224], ["Si", 0.6667, 0.8333, 0.2224], ["Si", 0.5, 1.0, 0.2224], ["Si", 0.6667, 0.3333, 0.2224], ["Si", 0.8333, 0.6667, 0.2224], ["Si", 0.8333, 0.1667, 0.2224], ["C", 0.1667, 0.6667, 0.2364], ["C", 0.3333, 0.0, 0.2364], ["C", 0.1667, 0.1667, 0.2364], ["C", 0.3333, 0.5, 0.2364], ["C", 0.5, 0.8333, 0.2364], ["C", 0.5, 0.3333, 0.2364], ["C", 0.6667, 0.6667, 0.2364], ["C", 0.8333, 0.0, 0.2364], ["C", 0.6667, 0.1667, 0.2364], ["C", 0.8333, 0.5, 0.2364], ["C", 0.0, 0.8333, 0.2364], ["C", 0.0, 0.3333, 0.2364], ["H", 0.1667, 0.6667, 0.26], ["H", 0.3333, 0.0, 0.26], ["H", 0.1667, 0.1667, 0.26], ["H", 0.3333, 0.5, 0.26], ["H", 0.5, 0.8333, 0.26], ["H", 0.5, 0.3333, 0.26], ["H", 0.6667, 0.6667, 0.26], ["H", 0.8333, 0.0, 0.26], ["H", 0.6667, 0.1667, 0.26], ["H", 0.8333, 0.5, 0.26], ["H", 0.0, 0.8333, 0.26], ["H", 0.0, 0.3333, 0.26], ["La", 0.1017, 0.1598, 0.9204], ["La", 0.0004, 0.3747, 0.7989], ["O", 0.6701, 0.3653, 0.6422], ["O", 0.8138, 0.636, 0.6418], ["La", 0.7058, 0.1141, 0.9262], ["O", 0.1771, 0.3574, 0.7467], ["O", 0.7662, 0.1757, 0.7324], ["O", 0.7271, 0.1389, 0.831], ["B", 0.8339, 0.9301, 0.9515], ["La", 0.0095, 0.7828, 0.6815], ["La", 0.3032, 0.9022, 0.9261], ["O", 0.2024, 0.8269, 0.788], ["La", 0.2613, 0.0686, 0.7763], ["B", 0.621, 0.7466, 0.7638], ["B", 0.7591, 0.4888, 0.7071], ["O", 0.969, 0.9856, 0.9651], ["O", 0.6414, 0.6305, 0.7604], ["O", 0.3358, 0.4025, 0.9197], ["La", 0.6444, 0.1341, 0.6842], ["O", 0.0536, 0.005, 0.8141], ["O", 0.3406, 0.9947, 0.6824], ["O", 0.6983, 0.8523, 0.9646], ["O", 0.8123, 0.3551, 0.899], ["O", 0.5, 0.1045, 0.8992], ["B", 0.6825, 0.2335, 0.8239], ["O", 0.6802, 0.3374, 0.9595], ["O", 0.919, 0.8423, 0.8716], ["O", 0.3548, 0.5964, 0.7287], ["O", 0.155, 0.5815, 0.9219], ["O", 0.5037, 0.9964, 0.9616], ["O", 0.8217, 0.672, 0.9647], ["O", 0.689, 0.9218, 0.8692], ["B", 0.1693, 0.7359, 0.812], ["O", 0.9917, 0.4808, 0.6401], ["O", 0.5525, 0.7638, 0.7882], ["O", 0.794, 0.0176, 0.6802], ["O", 0.8318, 0.2149, 0.639], ["O", 0.471, 0.4929, 0.9635], ["O", 0.0385, 0.5016, 0.9666], ["B", 0.9729, 0.0014, 0.7905], ["O", 0.4723, 0.8823, 0.6997], ["La", 0.5051, 0.5561, 0.815], ["B", 0.2159, 0.2789, 0.7254], ["B", 0.9113, 0.3305, 0.8839], ["O", 0.8805, 0.6001, 0.7181], ["O", 0.9238, 0.0994, 0.7889], ["O", 0.8473, 0.8295, 0.7013], ["La", 0.5019, 0.9513, 0.8551], ["O", 0.474, 0.01, 0.6398], ["O", 0.343, 0.6608, 0.6439], ["La", 0.9078, 0.5796, 0.9324], ["La", 0.5285, 0.327, 0.9153], ["O", 0.1296, 0.9704, 0.9038], ["O", 0.4179, 0.0407, 0.7534], ["B", 0.1701, 0.5772, 0.9511], ["O", 0.9856, 0.4155, 0.8603], ["O", 0.7693, 0.3706, 0.8158], ["O", 0.5253, 0.1779, 0.8262], ["B", 0.239, 0.2773, 0.8412], ["La", 0.8712, 0.6453, 0.774], ["B", 0.3363, 0.0061, 0.6508], ["La", 0.2389, 0.5803, 0.8728], ["O", 0.553, 0.3696, 0.8587], ["O", 0.1995, 0.8682, 0.6403], ["O", 0.2139, 0.3735, 0.8263], ["O", 0.746, 0.6321, 0.8175], ["O", 0.678, 0.5092, 0.6851], ["O", 0.5467, 0.5102, 0.6425], ["La", 0.6243, 0.731, 0.8999], ["O", 0.2737, 0.3401, 0.6999], ["O", 0.3483, 0.2499, 0.8267], ["O", 0.1397, 0.8003, 0.9643], ["O", 0.6496, 0.8444, 0.7409], ["O", 0.6919, 0.8522, 0.6418], ["O", 0.1509, 0.3372, 0.6416], ["B", 0.4773, 0.2666, 0.8389], ["O", 0.8564, 0.1704, 0.9647], ["O", 0.1757, 0.2115, 0.8667], ["O", 0.9532, 0.9885, 0.6438], ["B", 0.7881, 0.3105, 0.7379], ["O", 0.2028, 0.3497, 0.964], ["La", 0.3975, 0.8238, 0.7551], ["O", 0.7088, 0.5609, 0.9034], ["B", 0.6711, 0.4976, 0.6528], ["O", 0.2211, 0.5645, 0.7732], ["O", 0.0291, 0.6182, 0.8138], ["O", 0.8349, 0.9585, 0.9224], ["B", 0.3398, 0.8706, 0.694], ["O", 0.9512, 0.9054, 0.7677], ["B", 0.9205, 0.3452, 0.6542], ["La", 0.1997, 0.4945, 0.6801], ["O", 0.7053, 0.349, 0.718], ["O", 0.3261, 0.1625, 0.959], ["B", 0.0322, 0.8508, 0.8874], ["O", 0.1645, 0.1386, 0.7346], ["O", 0.4209, 0.8048, 0.8972], ["O", 0.05, 0.7296, 0.8895], ["O", 0.8715, 0.4034, 0.7591], ["B", 0.2548, 0.5092, 0.7493], ["La", 0.9097, 0.0493, 0.8489], ["B", 0.3385, 0.4193, 0.9494], ["O", 0.3039, 0.6494, 0.9648], ["B", 0.8195, 0.9597, 0.656], ["O", 0.4649, 0.6196, 0.8594], ["La", 0.6045, 0.7134, 0.6958], ["La", 0.8348, 0.5587, 0.8551], ["O", 0.9327, 0.2196, 0.8937], ["La", 0.8981, 0.0431, 0.7311], ["O", 0.2723, 0.7594, 0.8335], ["O", 0.3324, 0.1318, 0.6409], ["O", 0.9278, 0.3428, 0.6834], ["O", 0.2116, 0.7548, 0.7023]]}, "definitions": "The barrier for holes is the channel's valence edge less the insulator's, and that for electrons is the insulator's conduction edge less the channel's. By our own rule, the glass's valence edge passes over one filled level for every 20 anions, which in oxides usually puts it 0.2 to 0.7 eV under the highest, and with nitrogen can put it further. Its conduction edge passes over up to as many empty levels that are spread over fewer than ten atoms.", "run_times": ["r²SCAN and HSE06 on the channel's crystal (8 atoms): 8 s on 16 vCPUs (Intel Xeon).", "melt, quench and vibrations of the glass with PET-MAD, 6 runs (105 atoms): 2,543 to 3,599 s each on 4 vCPUs (AMD EPYC).", "r²SCAN relaxation of the glass in the DFT code, 6 runs (105 atoms): 509 to 1,582 s each on 16 vCPUs (AMD EPYC, Intel Xeon).", "levels of the glass in the DFT code, once with HSE06 and twice with dielectric-dependent PBE0, 6 runs (105 atoms): 310 to 677 s each on 16 vCPUs (AMD EPYC, Intel Xeon).", "melt and quench of the insulator on the channel with PET-MAD, 10 runs (280 atoms): 1,068 to 3,169 s each on 16 vCPUs (AMD EPYC, Intel Xeon).", "r²SCAN relaxation of the stack in the DFT code, 10 runs (376 atoms): 265 to 676 s each on 16 vCPUs (Intel Xeon)."]}